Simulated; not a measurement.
{"formula": "K2CuNbS4", "space_group": "Fddd", "property": "each d shell's own U and V, and the gap and moments with them", "method": {"name": "linear response for U and V, starting from the crystal as relaxed in r²SCAN+rVV10", "program": "dft", "settings": {"element": "Nb"}, "run_in": "PBEsol+U+V", "as_run": ["The DFT code calculated U and V by linear response in PBEsol, without spin and with no atom moved, and repeated that until they were self-consistent."], "by_quantity": ["band gap: PBEsol with its own U and V"], "in_general": "U, the repulsion within a d shell, and V, that with the ligands' p shells, come from their occupations' response to shifted levels, self-consistently in PBEsol, on the ground state's structure and magnetic order. A U belongs to its functional and orbitals, here the 2+ ions'. Gaps missed measured ones by 0.7 eV on average. A 3d oxide's valence top can be falsely O p, as in LiCoO₂. The DFT code calculates the states, their responses and each U and V. Our own scripts take means, gaps and orbitals' shares from its outputs, and the middle of any V that it gives only as a range.", "caveats": ["U and V are calculated, but the orbitals on which they act were chosen here partly for giving gaps nearer to some measured ones, perhaps including this crystal's."]}, "notes": ["The DFT code calculated U and V by linear response in PBEsol, without spin and with no atom moved, and repeated that until they were self-consistent.", "The d shell is full on Cu, which gets no U, since a full shell barely responds."], "values": {"mean_U_by_linear_response_in_eV": 3.14, "mean_V_to_the_ligands_by_linear_response_in_eV": 0.49, "band_gap_by_PBEsol+U+V_in_eV": 2.35, "largest_moment_of_an_atom_by_PBEsol+U+V_in_μB": 0, "d_share_of_the_valence-band_top_by_PBEsol+U+V_in_%": 35}, "structure": {"origin_choice": 2, "cell": {"a": 5.525, "b": 12.969, "c": 22.868}, "sites": [["K", "16g", 0.125, 0.125, 0.446], ["Cu", "8a", 0.125, 0.125, 0.125], ["Nb", "8b", 0.125, 0.125, 0.625], ["S", "32h", 0.1196, 0.2732, 0.9313]], "relaxed_in": "r²SCAN+rVV10", "starting_structure": "a measured one from the Crystallography Open Database"}, "notes_on_the_results": {"notes": ["U: Nb 3.14 eV. V: Nb–S 0.49 eV at 2.29 Å.", "Raising the d levels of one Nb atom drives electrons out of its shell at 0.706 per eV with the potential held, and at 0.220 once the other electrons have responded. U is roughly the difference of those two rates' reciprocals.", "Occupations of the natural d orbitals, out of 1: Nb, 3.61 electrons, 0.40 × 3, 0.33, 0.29 of each spin.", "Band gap: U and V give 2.35 eV, the same U alone gives 2.18 eV, and plain PBEsol gives 1.95 eV.", "Within 0.3 eV of the k-mesh's band edges, the valence band is 62% S p and 33% Cu d, and the conduction band 55% Nb d, 22% S p, 5% Cu d and 18% other orbitals. Here d is counted on the 2+ ions' orbitals, and the other orbitals are all the rest, such as s bands and the other cations' empty shells."]}, "run_times": {"this_calculation": ["PBEsol+U+V self-consistent Hubbard parameters by DFPT with ground states and bands (16 atoms, 5 k-points, 5-point q-mesh): 3.3 min on 16 vCPUs (Intel Xeon)."]}}